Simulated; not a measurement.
{"formula": "NaNdSe2", "space_group": "R-3m", "property": "infrared spectrum", "method": {"name": "r²SCAN+rVV10, from the harmonic vibrations at Γ and the Born charges, with the response to a field in r²SCAN", "program": "our DFT code", "known_error": "In our tests of r²SCAN on 200 measured infrared and Raman lines of 41 crystals, half of the frequencies were within 1.6% and nine in ten within 7%, soft ones worst, but no intensity was compared with a measurement; none of those tests used our PAW files with 4f in the core."}, "notes": ["By symmetry, the optical modes are A1g + Eg, seen in Raman spectra alone; and 2A2u + 2Eu, seen in infrared spectra alone.", "Only a few kinds of bond are examined in naming a mode's motion, so it may also stretch others.", "The lines are at their harmonic, transverse frequencies. Stability away from Γ wasn't calculated. Intensities are areas, averaged over directions and for a mole of the formula as it's written. A relative one has the largest as 100, and is null where symmetry forbids the line. Brackets give the direction of the field that is absorbed. Only the main shares of the kinetic energy are given.", "The remaining notes are on the crystal's structure and ground state.", "Nd is calculated as trivalent, with its 4f electrons held in the core, so their moment and levels are left out. Its PAW file is pslibrary's, regenerated with an added f projector that was set by agreement with VASP.", "The gap in r²SCAN+rVV10 is usually too narrow, but the 4f levels that are left out, above all Pr's and Tb's, can really lie inside a wide gap, and make the real one narrower still."], "structure": {"cell": {"a": 4.248, "c": 20.638}, "sites": [["Na", "3a", 0, 0, 0], ["Nd", "3b", 0, 0, 0.5], ["Se", "6c", 0, 0, 0.2468]], "relaxed_in": "r²SCAN+rVV10", "starting_structure": "a calculated one from the Materials Project"}, "values": {"infrared_active_lines": 4, "strongest_line_cm-1": 141, "its_intensity_km_per_mol": 582, "total_intensity_km_per_mol": 996, "highest_polar_longitudinal_frequency_cm-1": 218, "lines": [{"frequency_cm-1": 110, "symmetry": "Eu (⊥ c)", "relative_intensity": 31, "raman_active": false, "kinetic_energy": "Nd 46%, Na 36%, Se 18%", "motion": "stretches Nd–Se"}, {"frequency_cm-1": 130, "symmetry": "Eg", "relative_intensity": null, "raman_active": true, "kinetic_energy": "Se 100%"}, {"frequency_cm-1": 141, "symmetry": "Eu (⊥ c)", "relative_intensity": 100, "raman_active": false, "kinetic_energy": "Na 57%, Se 34%", "motion": "stretches Na–Se"}, {"frequency_cm-1": 151, "symmetry": "A2u (∥ c)", "relative_intensity": 40, "raman_active": false, "kinetic_energy": "Na 49%, Se 38%", "motion": "stretches Na–Se"}, {"frequency_cm-1": 160, "symmetry": "A1g", "relative_intensity": null, "raman_active": true, "kinetic_energy": "Se 100%"}, {"frequency_cm-1": 188, "symmetry": "A2u (∥ c)", "relative_intensity": 0, "raman_active": false, "kinetic_energy": "Na 44%, Nd 43%"}]}, "ground_state": {"method": "r²SCAN+rVV10", "program": "our DFT code", "energy_above_hull_meV_per_atom": 0, "magnetic_order_without_4f_moments": "none"}, "notes_on_the_results": {"notes": ["The Born charges, as means over directions and each element's atoms, are 1.28 for Na, 3.72 for Nd and −2.50 for Se. A line's dipole needn't follow from the mean Born charges, since their principal values run from 1.10 to 1.63 for Na, from 2.16 to 4.50 for Nd and from −2.80 to −1.90 for Se."]}, "run_times": {"this_property": ["Our DFT code, r²SCAN+rVV10 finite-difference Γ-point phonons with their ground state (4 atoms, 196 k-points): 2.0 min on 16 vCPUs (AMD EPYC).", "Our DFT code, r²SCAN DFPT permittivity and Born charges with their ground state (4 atoms, 196 k-points, 256-point k-mesh for the field's response in a reduced basis, 1,944-point k-mesh for the sum of the electric susceptibility): 3.2 min on 4 vCPUs (AMD EPYC).", "Together these used 45 vCPU-minutes."]}}